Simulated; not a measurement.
{"formula": "VMoO5", "space_group": "P4/n", "property": "relaxed structure and ground state", "method": {"name": "rVV10", "program": "VASP 6.6.1", "in_general": "The crystal is relaxed with density functional theory in VASP, a plane-wave PAW code, using rVV10, a nonlocal van der Waals functional, with spin. DFT starts from a learned potential's guess (PET-MAD or PET-OMat) where that lies near the starting structure, and from the starting structure too where the guess goes far. A few collinear magnetic orders are tried wherever a moment survives, and the relaxation keeps the starting symmetry unless such an order lowers it. All this is at 0 K, for perfectly ordered crystals, without zero-point energy, spin–orbit coupling or a Hubbard U. VASP gives the energies, forces and stresses, and our own optimiser moves the atoms and the cell, with the stress corrected for the finite cutoff.", "caveats": ["This functional's exchange is a GGA's, which makes a magnetic insulator's gap far too narrow, or closes it. In our test rev-vdW-DF2 gave NiCl₂ 1.0 eV, where HSE06 gave 4.2."]}, "notes": ["This functional's exchange is a GGA's, which makes a magnetic insulator's gap far too narrow, or closes it. In our test rev-vdW-DF2 gave NiCl₂ 1.0 eV, where HSE06 gave 4.2."], "caution": "Some of these results are doubtful; see the notes after them.", "values": {"volume_Å3_per_atom": 13.5, "density_g_per_cm3": 3.99, "formation_energy_eV_per_atom": -2.301, "band_gap_eV": 0.65, "least_direct_gap_eV": 0.65, "magnetic_order": "antiferromagnetic", "net_spin_moment_μB_per_formula_unit": 0.0, "largest_atomic_spin_moment_μB": 0.51}, "structure": {"origin_choice": 2, "cell": {"a": 6.644, "c": 4.282}, "sites": [["V", "2c", 0.25, 0.25, 0.3441], ["Mo", "2a", 0.25, 0.75, 0], ["O", "2c", 0.25, 0.25, 0.723], ["O", "8g", 0.0341, 0.7095, 0.7575]], "relaxed_in": "rVV10", "starting_structure": "a measured one from the Crystallography Open Database", "before_relaxation": {"space_group": "P4/n", "origin_choice": 2, "cell": {"a": 6.608, "c": 4.265}, "sites": [["V", "2c", 0.25, 0.25, 0.3395], ["Mo", "2a", 0.25, 0.75, 0], ["O", "2c", 0.25, 0.25, 0.7327], ["O", "8g", 0.0377, 0.7034, 0.7597]]}}, "measured": ["Measured at an unlisted temperature: a = 6.608 Å and c = 4.265 Å (Acta Chemica Scandinavica 20, 722, 1966; COD 1535988). The relaxed volume is 1.5% larger. In the measured cell, the relaxed fractional coordinates put every atom within 0.05 Å of its measured place."], "notes_on_the_results": {"notes": ["Relaxed VMoO₅: space group P4/n, 14 atoms in the primitive cell, 13.50 Å³ per atom, 3.99 g/cm³", "Neighbours: V has 5 O (1 at 1.62 and 4 at 1.96 Å) [VO₅ square pyramid]. Mo has 4 O at 1.79 Å [MoO₄ tetrahedron]. O1 has 1 V at 1.62 Å. O2 has 1 Mo at 1.79 Å and 1 V at 1.96 Å (Mo–O–V 152°). The shortest V–Mo distance is 3.63 Å.", "The strongest bonds, judged by their lengths, form layers, and the shortest contact between those is V–O at 2.66 Å. The longer bonds between the layers would make it count as three-dimensional if all were about 0.1 Å shorter, so calling it layered says little about how firmly the layers hold.", "DFT ends in this structure both from the starting structure and from a learned potential's guess.", "Formation energy: −2.301 eV per atom, from bcc V (space group Im-3m), bcc Mo (space group Im-3m) and O₂ molecules.", "Magnetism: antiferromagnetic, with no net moment. Spins are parallel out to 4.28 Å, and opposed in all of the V–V pairs at 4.88 Å and in all at 5.55 Å. The spins form alternating (100) layers, 3.3 Å apart. The moments within atomic spheres, whose radii are about 0.4 of each atom's shortest bond and so grow with it, are V ±0.51, O1 ±0.05 μB.", "This is the lowest state found from 11 collinear starts. On the structure relaxed from parallel spins, rougher runs with fewer k-points give the states these energies in meV per V, by the share of V–V pairs that are opposed: all at 4.25 Å and none at 4.86 Å, −40; this order (none at 4.25 Å and all at 4.86 Å), −39; none at 4.25 Å and half at 4.86 Å, −15.7; all at 4.25 Å and half at 4.86 Å, −14.1; parallel, 0. With each relaxed and with the full k-points, this state lies 46 meV per V below parallel spins. The order that is lowest in the list has no final run to set against this one, so the pattern of the opposed spins is in doubt. The list leaves out further states, from −0.3 up. In the list, the state at 0 is a metal.", "Band gap (rVV10): 0.65 eV, direct, at M. The valence bands are as high at a point near k = (0.5, 0.5, 0.22), to within 0.01 eV. Here k is in the reciprocal axes of the conventional cell."], "on_the_method": {"caveats": ["The order that is lowest in the list has no final run to set against this one, so the pattern of the opposed spins is in doubt."]}}, "run_times": {"this_calculation": ["VASP, rVV10 single point, 9 runs (14 atoms): from 43 s (72 k-points, light settings) to 4.0 min (250 k-points, spin-polarised) on 16 vCPUs, summing to 14 min.", "VASP, rVV10 single point, 6 runs (28 atoms, spin-polarised, light settings): from 2.5 min (36 k-points) to 4.2 min (32 k-points) on 32 vCPUs, summing to 20 min.", "The learned potential PET-OMat, finite-difference Hessian to precondition DFT's relaxation, 9 runs (14 atoms): 10 to 14 s each on 4 vCPUs (AMD EPYC), summing to 1.8 min.", "VASP, rVV10 relaxation, 9 runs (14 atoms): from 3.7 min (24 k-points, spin-polarised, 5 steps) to 11 min (48 k-points, spin-polarised, 10 steps) on 16 vCPUs, summing to 66 min.", "VASP, rVV10 single point with band energies (14 atoms, 128 k-points, bands at 114 k-points, spin-polarised): 7.9 min on 16 vCPUs (Intel Xeon).", "Together these used 34 vCPU-hours."]}}